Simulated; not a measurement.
{"property": "capture of carriers at a defect's level", "host": "4H-SiC", "formula": "SiC", "space_group": "P6_3mc", "defect": "Al on a site of Si next to Ge on a site of Si", "symbol": "Al_Si–Ge_Si", "level": "(0/-1)", "lies_on": "the hexagonal site of Si and the hexagonal site of Si", "series": ["Capture at the levels of Al_Si–Ge_Si in 4H-SiC", "Capture at the (0/-1) level of Al_Si in 4H-SiC, alone and with a neighbouring defect", "Capture at the (0/-1) level of Ge_Si in 4H-SiC, alone and with a neighbouring defect"], "method": "Every value is calculated by DFT, and not measured, in our plane-wave PAW DFT code. Each is under its method's name: the screened hybrid HSE06; DD-r²SCAN, which is r²SCAN with a share of 1/ε∞ = 0.151 of unscreened exact exchange; the middle-range hybrid HISS; or plain r²SCAN, whose gap is too narrow. The cell has 160 sites, on r²SCAN's lattice, with a shifted 2×2×2 k-mesh and smooth cutoffs centred on 390 eV (HSE06, DD-r²SCAN, HISS and r²SCAN). Each charge's start came from a search of many sites, shapes and spins in r²SCAN and HSE06, on an earlier build. HSE06 relaxed those starts. To find two states that a downhill path joins, one charge's structure is then given the other charge and relaxed. Each method relaxed both states at those spins, and followed each along the line through the minima, with closed shells kept unpolarised. Lower electronic states were searched for at both minima's structures, and not at the other points. The points take a looser SCF tolerance than the default, which moved a test's energy by under 0.2 meV. Where the carrier leaves its orbital on the defect, the difference of the two curves is extended as a straight line. Levels have Kumagai and Oba's correction (Phys. Rev. B 89, 195205), and count from that method's own band edges. The ions beyond the cell are added, as a second vibration that a point charge displaces, to the relaxation energies, Huang–Rhys factors, light, barriers and cross-sections. Cross-sections follow Alkauskas, Yan and Van de Walle (Phys. Rev. B 90, 075202), on each method's anharmonic curves. All take HSE06's electron–phonon coupling with the bands within 26 meV of the edge, uncorrected for the cell's charge, and a point charge's Sommerfeld factor at HSE06's harmonic mean mass. That analysis is by our own code. There is no spin–orbit coupling, dispersion term, vibrational entropy or narrowing of the gap by vibrations.", "lab_check": {"result": "This kind missed most of the marks that were set before it was compared with measurements. Only its levels passed. The figures are HSE06's, mostly for Si, Ge and GaN, and no gate oxide or silicon nitride was checked.", "levels": "Passed in HSE06 and DD-r²SCAN, and missed in the other two. 55 of 57 were found, and missed by 0.13 eV on average (10% of the gap), and by up to 0.67. DD-r²SCAN's missed by 0.13, HISS's by 0.18 and r²SCAN's by 0.28. Differences within a host missed by 0.14 eV, which is 90% of their mean size, though those over 0.2 eV had the right sign in 93% of pairs. The only three in oxides (Ga₂O₃ and ZnO) were all about 0.4 eV too shallow (34 to 71% of their depth). HSE06's gaps of GaN and AlN are 8% too narrow, and the other hybrids' 5 to 16% too wide. Oxides' gaps may be further off.", "relaxation_energies": "Missed. 20 were too large by 0.17 eV on average (53% of the measured mean), as an offset and not a factor, and the other hybrids' were larger still. In GaN about 0.07 eV of that comes from how the measured ones are defined. Changes within a host were good to 28%, and those over 0.1 eV had the right sign in 96% of pairs. Ten phonon energies were 37% too low, largely as they leave out the ions beyond the cell.", "light": "Missed. All 16 energies were too low, by 0.45 eV on average (17%; DD-r²SCAN's missed by 12% and HISS's by 11%) and by up to 1.3 in ZnO, though changes over 0.2 eV within a host all had the right sign. Ten widths in GaN were within 11% on average, but their order was unreliable.", "cross_sections": "Missed badly. 30 of 44 got a value. The 16 that release under three times their relaxation energy were off by a median factor of 10, and by up to 10⁵. The other 14 were off by a median factor of about 6,000, and by up to 10¹⁰ or more, nearly all too low, as were all 7 at attractive centres.", "barriers": "Missed. The cross-sections' own had a value for only 11, which missed by 0.02 eV on average, or as much as their size. Of the 16 classical barriers on the curves, 8 were under 0.1 eV, and the rest were 0.12 to 2.3 eV. So a high barrier or a small cross-section here doesn't show that the real capture is slow."}, "known_error": "A random sample, of 69 levels of 25 defects, was repeated in HSE06 in a cell about twice as large, at one k-point. In gaps over 2 eV the levels moved by 0.3% of the gap on average, the relaxation energies by 1.5% of their mean and the barriers by 5% of theirs. In narrower gaps those were 1.3%, 7% and 27%, the last mostly in a few cases. Cross-sections typically moved under twofold, but at worst by over 10⁵ (in Ge). By the later, fuller set of those repeats, about one in nine distances between the minima, and one in seven Huang–Rhys factors, moved by 10% or more. Searching 26 crossings in all coordinates changed their barriers by about 20% of their mean, and lowered 5 by over 0.1 eV. In a small cell, VASP's HSE06 repeated 172 sums of the two relaxation energies to 0.3% of their mean in the wider gaps, and to 0.5% in the narrower. In one more it ended in another electronic state, and was 55% higher. A barrier that rests on an extended curve is rough. Searching 61 defects again, with three times the random moves, found a lower state at 7 of their 183 stable charges (4%).", "definitions": "Q is the mass-weighted distance along the straight line from the higher charge's minimum (x = 0) to the lower's (x = 1). A charge's relaxation energy is its energy at the other's structure above its own minimum. Its phonon energy is from the cell's curvature along Q about that minimum, and its Huang–Rhys factor counts the phonons in its relaxation. A barrier on the curves is the least classical energy at which the two states meet, with the carrier at its band's edge. Tunnelling or a crossing off the line can make a real activation energy far lower, and a repulsive centre's field adds to it. Marcus's is (released − λ)²/4λ, for the mean relaxation energy λ, where the two are within twofold. A capture is inverted if it releases more than the final charge's relaxation energy. Light's energies are vertical ones, between the level and that band's edge. They're given where they lie in the gap and both charges keep the carrier on the defect, and don't show that it glows. A width is at half height, for a Gaussian. It takes one vibration along the line for all those in the cell, and so is narrower than they would give wherever soft and stiff ones both take part. A cross-section is for direct capture by many phonons alone, into one final structure, and is the coefficient over √(3kT/m), with the density-of-states mass. It leaves out capture through excited or hydrogen-like states, other vibrations, Auger capture and light, so a real one can be far larger. The carrier is taken to be in its band, though many oxides trap holes by themselves. A host's atom between the sites, with an empty site beside it, has sometimes just swung aside by about 1 Å, with its bonds whole. A small v is a vacancy.", "notes_with_values_in_HSE06_unless_they_name_another_method": ["Some of these results are doubtful; see the notes after them."], "band_gap_eV": {"HSE06": 3.14, "DD-r²SCAN": 3.5, "HISS": 3.68, "r²SCAN": 2.61}, "level_above_valence_band_eV": {"HSE06": 0.18, "DD-r²SCAN": 0.3, "HISS": 0.29}, "distance_between_the_minima_u½Å": {"HSE06": 0.46, "DD-r²SCAN": 0.48, "HISS": 0.85}, "longest_move_of_an_atom_Å": {"HSE06": 0.03, "DD-r²SCAN": 0.03, "HISS": 0.09}, "part_of_each_relaxation_energy_from_ions_beyond_the_cell_eV": 0.09, "states": [{"charge": 0, "net_spin_μB": 1, "structure_in_HSE06": "One Al lies on a 4-fold site of Si, with 4 C at 1.96 to 2.01 Å. One Ge lies on a 4-fold site of Si, with 4 C at 1.94 to 1.97 Å. Those two atoms are 3.08 Å apart.", "relaxation_is_a_rough_one_from_an_extended_curve_in": "HSE06 and HISS", "relaxation_energy_eV": {"HSE06": 0.14, "DD-r²SCAN": 0.15, "HISS": 0.3}, "phonon_energy_meV": {"HSE06": 49, "DD-r²SCAN": 51, "HISS": 56}, "Huang_Rhys_factor": {"HSE06": 1.9, "DD-r²SCAN": 2.0, "HISS": 4.5}}, {"charge": -1, "net_spin_μB": 0, "structure_in_HSE06": "One Al lies on a 4-fold site of Si, with 4 C at 1.96 to 1.98 Å. One Ge lies on a 4-fold site of Si, with 4 C at 1.92 to 1.97 Å. Those two atoms are 3.09 Å apart.", "relaxation_energy_eV": {"HSE06": 0.2, "DD-r²SCAN": 0.21, "HISS": 0.52}, "phonon_energy_meV": {"HSE06": 64, "DD-r²SCAN": 65, "HISS": 74}, "Huang_Rhys_factor": {"HSE06": 2.4, "DD-r²SCAN": 2.5, "HISS": 6.6}}], "electron_capture": {"reaction": "Al_Si–Ge_Si(0) + e⁻ → Al_Si–Ge_Si(-1)", "centre": "neutral", "energy_released_eV": {"HSE06": 2.96, "DD-r²SCAN": 3.2, "HISS": 3.39}, "barrier_on_the_curves_eV": {"HSE06": "over 2.5", "DD-r²SCAN": "over 2.5", "HISS": "over 2.5"}, "Marcus's_barrier_eV": {"HSE06": "over 2.5", "DD-r²SCAN": "over 2.5", "HISS": "over 2.5"}, "emitted_light_eV": {"HSE06": 2.77, "DD-r²SCAN": 3.0, "HISS": 2.87}, "its_width_at_0_K_eV": {"HSE06": 0.33, "DD-r²SCAN": 0.34, "HISS": 0.51}, "absorbed_light_that_frees_the_carrier_eV": {"DD-r²SCAN": 3.35}, "doubts_on_the_cross_section": "In HSE06 the capture releases over three times its relaxation energy, where one vibration gives far too little, and other routes usually take over. The coupling along the line is very weak, as it is where symmetry forbids it, so other vibrations, or a band just past the edge, may carry the capture.", "direct_multiphonon_cross_section_at_300_K_cm²": {"HSE06": "under 1e-24", "DD-r²SCAN": "under 1e-24", "HISS": "under 1e-24"}, "in_HSE06": {"coupling_eV_per_u½Å": 0.003, "coupling_taken_at": "Al_Si–Ge_Si(0)", "Sommerfeld_factor_at_300_K": 1.0}}, "hole_capture": {"reaction": "Al_Si–Ge_Si(-1) + h⁺ → Al_Si–Ge_Si(0)", "centre": "attractive", "energy_released_eV": {"HSE06": 0.18, "DD-r²SCAN": 0.3, "HISS": 0.29}, "barrier_rests_on_an_extended_curve_in": "HSE06, DD-r²SCAN and HISS", "barrier_on_the_curves_eV": {"HSE06": 0.0, "DD-r²SCAN": 0.05, "HISS": 0.0}, "Marcus's_barrier_eV": {"HSE06": 0.0, "DD-r²SCAN": 0.02, "HISS": 0.01}, "emitted_light_eV": {"DD-r²SCAN": 0.15}, "absorbed_light_that_frees_the_carrier_eV": {"HSE06": 0.37, "DD-r²SCAN": 0.51, "HISS": 0.81}, "no_cross_section": "No usable electron–phonon coupling was obtained."}, "agreement_between_methods": {"the_level_lies": {"in the gap's lower half": "HSE06, DD-r²SCAN and HISS"}, "the_lower_barrier_on_the_curves_is": {"the hole's": "HSE06, DD-r²SCAN and HISS"}, "the_electron's_capture_is": {"inverted": "HSE06, DD-r²SCAN and HISS"}, "the_hole's_capture_is": {"inverted": "HSE06 and DD-r²SCAN", "not inverted": "HISS"}, "range_of_λ_among_the_hybrids_as_percent_of_its_mean": 95}, "atoms_in_HSE06": {"orbital_that_takes_the_carrier": "By Löwdin's projections at x = 0.5 and one k-point, which can make like atoms differ, it has 14% on C7 (mostly p), 14% on C1 (mostly p), 6% on C6 (mostly p) and 6% on C8 (mostly p), and 13% on the half of the atoms that is furthest from the defect.", "bonds_and_near_distances_that_change_most_Å_from_0_to_-1": ["C7–Al1 2.007 → 1.968", "C1–Al1 1.998 → 1.962", "C7–Si1 1.867 → 1.841", "C1–Ge1 1.943 → 1.919", "C5–Al1 1.962 → 1.984", "C4–Al1 1.958 → 1.979"], "columns": "atom | place at x = 0, in Å from the defect's middle | move to x = 1, in Å | moments at x = 0 and 1, in μB | Bader charges likewise", "nearest_atoms": ["Al1 | -0.78 1.33 0.01 | 0.02 0.02 -0.02 | 0.04 0.00 | 2.36 2.38", "Ge1 | 0.78 -1.33 -0.01 | 0.02 0.01 -0.01 | 0.02 0.00 | 1.57 1.59", "C1 | 0.88 0.48 -0.71 | -0.02 -0.01 0.02 | 0.13 0.00 | -2.46 -2.58", "C2 | -0.81 -2.25 -0.67 | 0.00 0.00 0.00 | 0.01 0.00 | -2.54 -2.56", "C3 | 0.79 -1.33 1.95 | 0.00 0.00 0.00 | 0.01 0.00 | -2.54 -2.56", "C4 | -2.36 0.40 -0.68 | 0.00 0.00 0.00 | 0.02 0.00 | -2.90 -2.91", "C5 | -0.75 1.33 1.97 | 0.00 0.00 0.00 | 0.02 0.00 | -2.89 -2.91", "C6 | 2.39 -2.25 -0.67 | 0.00 -0.01 0.00 | 0.06 0.00 | -2.52 -2.58", "C7 | -0.73 3.21 -0.69 | -0.01 -0.01 0.01 | 0.14 0.00 | -2.77 -2.92", "Si1 | -2.29 3.99 -0.01 | 0.02 0.01 -0.01 | 0.02 0.00 | 2.85 2.86", "Si2 | 0.80 0.45 -2.56 | 0.00 0.00 0.02 | 0.01 0.00 | 2.87 2.87", "C8 | -2.28 5.78 -0.65 | -0.01 0.00 0.00 | 0.05 0.00 | -2.81 -2.87"]}, "curves_in_HSE06": {"columns": "x | Q in u½Å | the cell's energy in eV above its own minimum, of Al_Si–Ge_Si(0) | of Al_Si–Ge_Si(-1). Brackets mark a point that the curve leaves out, as one charge's electrons are changing their state there or before it, and a dash one that wasn't obtained.", "points": ["-5.59 | -2.60 | 2.596 | 4.354", "-4.15 | -1.93 | 1.402 | 2.709", "-2.81 | -1.31 | 0.617 | 1.504", "-1.57 | -0.73 | 0.180 | 0.693", "0.00 | 0.00 | 0.000 | 0.107", "0.25 | 0.12 | 0.004 | 0.060", "0.50 | 0.23 | 0.014 | 0.027", "0.75 | 0.35 | 0.030 | 0.007", "1.00 | 0.46 | (0.041) | 0.000", "2.14 | 1.00 | (0.204) | 0.142", "3.35 | 1.56 | – | 0.603", "4.57 | 2.12 | – | 1.402", "5.85 | 2.72 | – | 2.601"]}, "host_crystal": {"primitive_cell_Å": ["3.0779 0.0000 0.0000", "-1.5390 2.6655 0.0000", "0.0000 0.0000 10.0772"], "supercell_matrix": [[0, 4, 0], [2, -1, -1], [-5, -2, 0]], "nearest_image_Å": 12.3, "means_over_directions_in_r²SCAN": {"optical_permittivity": 6.64, "static_permittivity": 10.0, "mean_longitudinal_optical_phonon_meV": 121}, "masses_of_one_band_and_valley_in_HSE06": {"electron": {"density_of_states": 0.35, "harmonic_mean": 0.34}, "hole": {"density_of_states": 1.6, "harmonic_mean": 0.68}}}, "notes_on_the_results": {"notes_with_values_in_HSE06_unless_they_name_another_method": ["In the search for starts this pair at -1 lay above its separated parts at every Fermi level, so there it isn't bound, and would last only while they can't move.", "In r²SCAN a carrier spread over the cell on relaxing, so there are no values."]}, "run_times": ["HSE06 relaxation and search for lower electronic states in our DFT code, 3 runs (160 atoms): 21 to 27 s each on one H100.", "HSE06 in our DFT code: both charges' relaxations, the points of both curves, and the searches for lower electronic states (160 atoms): 182 s on one H100.", "HSE06 relaxation of the perfect supercell, and band edges in the primitive cell, in our DFT code (160 atoms): 12 s on one H200.", "HSE06 electron–phonon couplings with the band edges in our DFT code (160 atoms): 115 s on one H100.", "DD-r²SCAN in our DFT code: both charges' relaxations, the points of both curves, and the searches for lower electronic states (160 atoms): 205 s on one H100.", "DD-r²SCAN relaxation of the perfect supercell, and band edges in the primitive cell, in our DFT code (160 atoms): 15 s on one H100.", "HISS in our DFT code: both charges' relaxations, the points of both curves, and the searches for lower electronic states (160 atoms): 228 s on one H100.", "HISS relaxation of the perfect supercell, and band edges in the primitive cell, in our DFT code (160 atoms): 33 s on one H200.", "r²SCAN in our DFT code: both charges' relaxations, the points of both curves, and the searches for lower electronic states (160 atoms): 586 s on 32 vCPUs (Intel Xeon 6975P-C).", "r²SCAN relaxation of the perfect supercell, and band edges in the primitive cell, in our DFT code (160 atoms): 17 s on 32 vCPUs (AMD EPYC)."]}